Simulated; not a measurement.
{"material": "amorphous Ti₅₆Ca₃₂Fe₁₂", "nominal_atomic_percent": {"Ca": 32.0, "Fe": 12.0, "Ti": 56.0}, "how_its_cells_were_made": "The learned potential PET-OMat-S 1.0 cooled 6 melts of about 100 atoms (starting temperature 1600 to 1800 K) at 17 to 19 K/ps, with its pressure corrected to DFT's, to 45% of their starting temperature, and then to 300 K in a few ps. VASP, in r²SCAN at one k-point, with collinear spin from a ferromagnetic start, then relaxed each glass's atoms and volume at 0 K. So fast a quench leaves more disorder than a real glass has, and the composition may really crystallise or unmix.", "caution": "Some of these results are doubtful; see the notes after them.", "cell": "Number 2 of 4. One cell's values scatter about the glass's.", "atoms_in_the_cell": {"Ca": 32, "Fe": 12, "Ti": 56}, "structure": {"method": "A learned potential's quench, relaxed in r²SCAN by VASP.", "cubic_cell_side_angstrom": 13.498, "positions_angstrom": {"Ca": [[11.49, 6.26, 0.02], [10.06, 10.82, 11.23], [8.27, 7.6, 12.62], [10.77, 3.76, 7.04], [10.76, 1.49, 13.1], [11.76, 4.35, 10.41], [6.98, 13.17, 12.39], [1.96, 6.96, 13.21], [5.16, 3.84, 8.03], [13.45, 6.03, 2.73], [8.6, 0.72, 2.48], [7.95, 1.61, 6.37], [6.0, 12.97, 8.77], [7.23, 5.25, 5.37], [8.03, 4.15, 0.77], [7.96, 10.47, 1.31], [3.75, 1.22, 10.56], [5.34, 5.73, 11.41], [5.23, 6.45, 1.92], [7.66, 2.95, 10.7], [4.58, 9.85, 13.17], [4.57, 2.77, 0.29], [9.8, 0.3, 9.37], [5.08, 2.6, 4.14], [0.06, 1.13, 10.78], [6.76, 9.61, 9.99], [9.08, 7.44, 3.04], [0.89, 3.11, 13.45], [2.22, 4.34, 10.1], [5.31, 12.76, 2.19], [8.37, 6.22, 9.03], [10.55, 3.67, 3.5]], "Fe": [[13.0, 8.79, 1.16], [4.33, 10.84, 4.79], [8.16, 12.19, 4.51], [4.32, 6.19, 5.96], [10.62, 12.02, 0.79], [0.38, 7.73, 7.63], [0.81, 13.18, 3.54], [1.54, 9.0, 11.1], [4.19, 9.34, 8.41], [7.6, 8.55, 6.52], [1.47, 6.12, 5.77], [0.59, 13.27, 0.84]], "Ti": [[0.02, 2.44, 2.79], [2.71, 4.22, 6.13], [10.91, 7.71, 10.59], [2.46, 12.89, 12.96], [12.94, 9.05, 12.06], [5.68, 7.95, 4.93], [1.95, 1.9, 4.84], [11.06, 11.52, 7.31], [12.06, 0.05, 2.24], [13.14, 11.06, 2.04], [1.11, 2.23, 7.56], [2.25, 1.02, 2.1], [3.24, 13.05, 4.56], [0.32, 10.66, 7.07], [2.29, 4.06, 3.29], [5.91, 10.13, 6.92], [3.45, 0.91, 7.05], [3.62, 11.15, 10.18], [3.94, 9.39, 3.08], [9.54, 9.27, 8.14], [3.35, 11.55, 7.07], [2.38, 11.62, 2.16], [1.36, 8.89, 2.4], [10.99, 9.56, 0.68], [11.66, 7.07, 8.08], [0.33, 5.21, 7.61], [9.33, 9.98, 5.19], [11.99, 8.89, 3.47], [10.42, 11.36, 3.05], [2.91, 6.88, 4.09], [12.48, 11.57, 4.79], [12.56, 1.18, 4.74], [12.39, 9.47, 9.31], [3.22, 8.81, 6.18], [11.66, 9.06, 6.2], [2.68, 6.75, 7.88], [0.98, 13.1, 6.26], [1.5, 10.38, 13.43], [8.24, 11.69, 6.87], [0.36, 7.2, 9.97], [9.57, 7.25, 6.29], [1.67, 10.73, 4.58], [12.72, 12.18, 9.19], [5.45, 7.37, 7.76], [12.09, 6.4, 5.47], [5.85, 12.71, 5.54], [10.19, 13.25, 5.23], [1.01, 11.31, 10.96], [6.66, 10.39, 4.24], [0.17, 3.83, 5.22], [3.66, 8.24, 10.3], [12.59, 11.97, 12.91], [12.14, 0.63, 7.29], [1.75, 9.54, 8.79], [0.6, 8.31, 5.29], [1.79, 12.87, 8.79]]}}, "density": {"method": "The volume that VASP's r²SCAN gave after the learned potential's quench.", "known_error": "Against 31 measured amorphous metals it was 3% high on average, and its root-mean-square error in a change was 9%.", "g_per_cm3": 3.13}, "notes_on_the_results": {"caution": ["Some or all of this alloy's cells have partly unmixed, into domains about as wide as a cell. So the values can depend on the cell's size, and needn't be a uniform glass's."]}}